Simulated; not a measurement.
{"formula": "Np3HfZr2N6", "space_group": "C2/m", "property": "Bader charges", "method": {"name": "r²SCAN, with Bader's analysis of the density", "program": "our DFT code", "known_error": "In our tests on over 100 crystals, our DFT code's and VASP's mean charges of an element differed by 0.01 e in the median, and by about 0.3 e at most, in perchlorates, where our DFT code's match a calculation with all the electrons."}, "notes": ["A Bader charge is not an oxidation state: in a salt it's usually smaller, and in an alloy it also counts how the atoms share the space.", "Our own script averages the atoms' charges, and gives any maximum of the density on a bond between two like atoms of a non-metal or metalloid to those atoms.", "Electrons between the atoms, as in an electride, count as an atom's unless the density has a maximum there.", "The values leave out spin–orbit coupling.", "The remaining notes are on the crystal's structure and ground state.", "A partly filled 5f shell has several states in r²SCAN, and a calculation can end in one that is up to 0.1 eV per atom above the lowest, with another gap and another ranking of the magnetic orders. In our tests, r²SCAN's volumes for metals with moments on uranium, plutonium or americium ran from 6% too small to 15% too large.", "The ground state's moments on neptunium are the spins alone, without the orbital moments that spin–orbit coupling brings. The real moments on neptunium, and their order, may be quite different, and in many such metals they vanish.", "DFT can miss strong correlation in the 5f bands of neptunium, so the real states at the Fermi level may be quite different.", "r²SCAN can give a metal moments that are too large, or that the real one lacks, and can choose the wrong order."], "values": {"mean_charges_e": {"Np": 1.6, "Hf": 2.18, "Zr": 2.04, "N": -1.84}, "mean_basin_volumes_Å3": {"Np": 17.5, "Hf": 11.1, "Zr": 11.6, "N": 12.3}}, "structure": {"cell": {"a": 5.764, "b": 9.986, "c": 5.895, "beta": 109}, "sites": [["Np", "2a", 0, 0, 0], ["Np", "4g", 0, 0.3321, 0], ["Hf", "2d", 0, 0.5, 0.5], ["Zr", "4h", 0, 0.1665, 0.5], ["N", "4i", 0.2473, 0, 0.7244], ["N", "8j", 0.2381, 0.3361, 0.7232]], "relaxed_in": "r²SCAN", "starting_structure": "a calculated one from the Alexandria database"}, "ground_state": {"method": "r²SCAN", "program": "our DFT code", "energy_above_hull_meV_per_atom": 0, "magnetic_order": "antiferromagnetic"}, "run_times": {"this_property": ["Our DFT code, r²SCAN single point with Bader charges (24 atoms, 324 k-points, spin-polarised): 2.3 min on 16 vCPUs (AMD EPYC)."]}}